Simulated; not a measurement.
{"formula": "NiAlIrO6", "space_group": "P-31c", "property": "Mössbauer parameters", "of": {"nucleus": "193Ir"}, "method": {"name": "r²SCAN", "program": "dft", "known_error": "These runs use the DFT code's usual PAW data, as the ground state did."}, "notes": ["The hyperfine field rests on the calculated magnetic order, leaves out its orbital and dipolar parts, which can be as large, and isn't given as a value. It has hardly been tested at this nucleus, and may be several times off.", "Spin–orbit coupling is left out, which can move the gradients at and beside Ir. In our tests it moved some heavy elements' by next to nothing, and Bi's in Bi₂Se₃ by over half.", "The gradients are those of the magnetic state, whose order, uneven filling of the orbitals or slight distortion can give a site a gradient or an asymmetry that the structure's symmetry forbids.", "The gradient at Ir depends on how its open d shell is filled, which spin–orbit coupling, left out here, can change. In our tests on four salts of Fe with nearly degenerate d orbitals, the splittings were mostly 1.6 to 3 times too large.", "The remaining notes are on the crystal's structure and ground state.", "The magnetic orders were compared without spin–orbit coupling, which is strong on Ir, and can change which is lowest.", "r²SCAN+U can choose the wrong magnetic order, or give one to a crystal that really has none."], "caution": "The crystal's structure or ground state is in some doubt; see the notes after the results.", "structure": {"cell": {"a": 4.904, "c": 8.55}, "sites": [["Ni", "2b", 0, 0, 0], ["Al", "2c", "1/3", "2/3", 0.25], ["Ir", "2d", "2/3", "1/3", 0.25], ["O", "12i", 0.0032, 0.3526, 0.1307]], "relaxed_in": "r²SCAN+U (U = 2.4 eV on Ni)", "starting_structure": "a calculated one from the Alexandria database"}, "values": {"sites": {"Ir": {"isomer_shift_mm_per_s": 1.19, "quadrupole_splitting_mm_per_s": 2.37, "Vzz_1e21_V_per_m2": 15.4, "asymmetry": 0, "Vzz_axis": "along c", "contact_hyperfine_field_T": null}}}, "ground_state": {"method": "r²SCAN+U", "program": "dft", "energy_above_hull_meV_per_atom": 114, "magnetic_order": "ferrimagnetic"}, "notes_on_the_results": {"notes": ["The parameters are for atoms at rest. Velocities are for the γ ray of 73 keV. They are calculated without the U, on the structure and in the magnetic order that r²SCAN+U gave. The splitting has the sign of eQVzz, for the ground level's tabulated quadrupole moment Q of +751 mb (Stone, IAEA, INDC(NDS)-0833, 2021).", "At Ir the calculation gives a contact hyperfine field of +53.9 T, counted as positive along the crystal's net spin moment.", "By Löwdin's projections in the DFT code, Ir's d orbitals hold 6.54 electrons, and dxy + dx²−y² − (dxz + dyz)/2 − dz² is +0.03, with z along the axis of Vzz. These counts move charge from anions to cations, so they compare only between sites with like neighbours, and to about 0.03 electron. A positive imbalance makes Vzz more positive, but uneven p orbitals, which aren't counted, often outweigh it.", "The isomer shift is against Ir metal, from the density at the nucleus by a straight line that is fitted to the measured shifts of 7 sites. So few sites make the known error itself unsure, and five of them are complex ions, which we calculated in salts of our own choice.", "The remaining notes are on the crystal's structure and ground state.", "The electrons with a U may settle in several states, and this is the lowest that a search found in this cell.", "The crystal comes out as a metal with its U, which suits insulators: a U favours moments, and an order of charges or orbitals that would open a gap can be missed."]}, "run_times": {"this_property": ["r²SCAN single point with electric field gradients (18 atoms, 1,296 k-points, spin-polarised): 40 s on 16 vCPUs (Intel Xeon).", "r²SCAN single point with electric field gradients on a coarser k-mesh as a check (18 atoms, 600 k-points, spin-polarised): 2.6 min on 4 vCPUs (Intel Xeon).", "r²SCAN single point (18 atoms, 75 k-points, spin-polarised): 28 s on 4 vCPUs (Intel Xeon).", "r²SCAN single point, 2 runs (18 atoms, 600 k-points, spin-polarised): 26 to 31 s each on 16 vCPUs (AMD EPYC).", "Together these used 38 vCPU-minutes."]}}